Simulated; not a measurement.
{"formula": "Mn2AlO4", "space_group": "Pnma", "property": "electric field gradients and quadrupole couplings", "method": {"name": "r²SCAN+U (U = 1.7 eV on Mn)", "program": "dft", "known_error": "In our tests on 74 crystals, none a known magnet or with a U, 83 quadrupole couplings lay typically 10% from the measured ones, but small ones can be far off, and in four salts with nearly degenerate d orbitals Fe's Mössbauer splittings were mostly 1.6 to 3 times too large."}, "notes": ["The gradients are for atoms at rest. Vzz is the tensor's principal value of largest size. A coupling is the size of eQVzz/h, for the isotope's tabulated quadrupole moment Q (Stone, IAEA, INDC(NDS)-0833, 2021). A site's number counts its element's sites in the structure's order.", "The gradients are those of the magnetic state, whose order, uneven filling of the orbitals or slight distortion can give a site a gradient or an asymmetry that the structure's symmetry forbids. Where it makes a site's atoms differ, the largest is given. An NQR line leaves out the hyperfine field of that order, which would split it.", "The remaining notes are on the crystal's structure and ground state.", "In our tests on oxides, the gap in r²SCAN with a U missed measured ones by 0.5 eV on average, and was about as often too wide as too narrow.", "r²SCAN+U can choose the wrong magnetic order, or give one to a crystal that really has none."], "caution": "Some of these results are doubtful; see the notes after them.", "values": {"sites": {"Mn1": {"Vzz_1e21_V_per_m2": 4.76, "asymmetry": 0.96, "isotope": "55Mn", "quadrupole_coupling_size_MHz": 38.0, "highest_NQR_line_MHz": 10.1}, "Mn2": {"Vzz_1e21_V_per_m2": -2.53, "asymmetry": 0.67, "isotope": "55Mn", "quadrupole_coupling_size_MHz": 20.2, "highest_NQR_line_MHz": 5.64}, "Al": {"Vzz_1e21_V_per_m2": -2.93, "asymmetry": 0.84, "Vzz_axis": "along c (towards a neighbouring O)", "isotope": "27Al", "quadrupole_coupling_size_MHz": 10.4, "highest_NQR_line_MHz": 2.82}, "O1": {"Vzz_1e21_V_per_m2": -3.08, "asymmetry": 0.54, "isotope": "17O", "quadrupole_coupling_size_MHz": 1.91, "highest_NQR_line_MHz": 0.544}, "O2": {"Vzz_1e21_V_per_m2": 1.31, "asymmetry": 0.29, "isotope": "17O", "quadrupole_coupling_size_MHz": 0.81, "highest_NQR_line_MHz": 0.239}, "O3": {"Vzz_1e21_V_per_m2": 4.16, "asymmetry": 0.47, "isotope": "17O", "quadrupole_coupling_size_MHz": 2.58, "highest_NQR_line_MHz": 0.743}}}, "structure": {"cell": {"a": 10.249, "b": 6.226, "c": 4.915}, "sites": [["Mn", "4a", 0, 0, 0], ["Mn", "4c", 0.2213, 0.25, 0.4653], ["Al", "4c", 0.4106, 0.25, 0.9195], ["O", "4c", 0.0651, 0.25, 0.7572], ["O", "4c", 0.407, 0.25, 0.268], ["O", "8d", 0.1491, 0.5204, 0.2448]], "relaxed_in": "r²SCAN+U (U = 1.7 eV on Mn)", "starting_structure": "a calculated one from the Materials Project"}, "ground_state": {"method": "r²SCAN+U", "program": "dft", "energy_above_hull_meV_per_atom": 95, "magnetic_order": "antiferromagnetic"}, "notes_on_the_results": {"notes": ["By Löwdin's projections, Al's p orbital along the axis of Vzz holds 0.47 electrons, and the two across it 0.43 each on average. These counts move charge from anions to cations, so they compare only between sites with like neighbours, and to about 0.03 electron. In our tests an imbalance of under 0.2 electron followed the gradient poorly.", "Where the asymmetry is near 1, Vzz's sign and axis say little.", "The remaining notes are on the crystal's structure and ground state.", "Another structure of this formula, one built by analogy in space group Imma, lies 74 meV per atom below the crystal.", "The electrons with a U may settle in several states, and this is the lowest that a search found in this cell."]}, "run_times": {"this_property": ["r²SCAN+U single point with electric field gradients (28 atoms, 120 k-points, spin-polarised): 37 s on 16 vCPUs (AMD EPYC).", "r²SCAN+U single point (28 atoms, 120 k-points, spin-polarised): 47 s on 16 vCPUs (AMD EPYC).", "Together these used 22 vCPU-minutes."]}}